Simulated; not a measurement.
{"property": "core-level binding energies and their shifts (XPS)", "surface": "α-cristobalite SiO₂(101) with 4.9 single silanols per nm²", "species": "MeNHNH2 (methylhydrazine), adsorbed whole. No atom of it is within bonding distance of the surface. It donates 1 hydrogen bond and accepts 2 hydrogen bonds.", "structure_from": "r²SCAN+rVV10 in our DFT code relaxed it, after a search with a learned potential. It's the lowest structure found in which the adsorbate stays whole, and its reactions, which may lead lower, weren't searched for. In that functional it lies at -1.01 eV from the clean slab and the free adsorbate.", "series": ["Core levels after adsorption of the hydrazines on α-cristobalite SiO₂(101) with 4.9 single silanols per nm², changing the alkyl groups", "Core levels after adsorption of MeNHNH2 on the metals, nitrides and oxides that meet in selective deposition, changing the surface"], "slab": "The slab was cut from the bulk crystal, with two sheets of tetrahedra. Its lowest layers are held at the bulk's places, and their cut bonds are capped with H. Its top was annealed with the learned potential PET-MAD-S 1.6, and r²SCAN+rVV10 then chose among several forms. Here its cell has 64 O, 32 Si, 22 H, C and 2 N in all, on 1.63 nm², which makes 0.61 of the added species per nm².", "definition": "A binding energy is the energy that takes one electron out of that atom's core shell, with the other electrons relaxed and the nuclei held, as in the main line of an X-ray photoelectron spectrum (XPS). It counts from the clean face's vacuum level, with the substrate's own lines held where they are on the clean face, as spectra are aligned in practice. A measured spectrum counts from the sample's Fermi level, and so lies several eV lower, so it's the distances between the lines here, the substrate's included, that compare with one. A shift is this line less the other, so that a positive one is a higher binding energy. Its initial-state part is the change in the depth of the shell's Kohn–Sham level without a hole, and its final-state part is the rest, which is negative where the hole is better screened. Satellites, multiplets and vibrations are left out.", "method": "Plane-wave PAW DFT in VASP 6.6.1, in r²SCAN, HSE06 and PBEsol, all on that one structure, with a cutoff of 450 eV, real-space projectors, Gaussian smearing of 0.05 eV, the Γ point, and the Coulomb kernel cut off across the vacuum. The PAW files are O, Si_GW, H, C and N_GW. Each energy is the difference of two self-consistent total energies, with and without the hole (ΔSCF). The hole is spherical and has no spin, and the rest of the core is frozen. The runs have no spin. The electron leaves the slab. Our own classical correction turns the thin slab, with a hole in every cell, into a thick solid with one hole. It treats the hole as a charge in a layered dielectric (after Komsa and Pasquarello, Phys. Rev. Lett. 110, 095505, 2013), whose permittivity is the slab's own answer to a field in r²SCAN. With a hole the bands' fillings are held, with few or no empty bands, so VASP's warnings of too few bands and of their order are expected. The energy is minimised until a step gains under 3 meV, or for at most 16 steps (twice, if those still gain over 30), in PBEsol from the ground state's orbitals, and then in each other functional from the last one's. That aims at the state which grows out of the ground state, though where the hole pulls an empty level down, electrons can drift into it. Charges are Bader's, from critic2, and count the hole's own. They're only a rough guide to a shift, since a hole makes its atom's basin swell, and the border between two atoms of one element moves easily. So a species' gain of Bader electrons overstates what the hole draws from the slab, most of all where its atom is bonded to the surface. A bond here is a distance within about 0.4 Å of the sum of two covalent radii.", "scale": "The calculation gives only differences, so each functional is made to match one measured line of each element, which no shift depends on: N 1s at 405.52 eV in NH3 gas (as given by Jana and Herbert, 2023); C 1s at 290.84 eV in CH4 gas (as given by Wang and Chong, 2025); O 1s at 539.9 eV in H2O gas (as given by Ozaki et al., 2016); Si 2p3/2 at 107.1 eV in SiH4 gas (our estimate from the 107.3 eV that Ozaki et al., 2016 give for Si 2p, which we take for the doublet's centre).", "known_errors": "Our lab check was on OH, water and small molecules on oxides, half of them on TiO₂. r²SCAN missed 14 measured shifts between two lines of one element in one sample by 0.30 eV on average, or 11% of their mean size (HSE06 by 0.31 eV and PBEsol by 0.29 eV), and by 1.1 at most, and had the right sign in 14 of the 14 of 0.2 eV or more. It missed 4 distances between lines of unlike elements by 0.34 eV on average, or 0.16% (HSE06 by 0.26 eV and PBEsol by 0.53 eV), and by 0.5 at most. That met our own marks. It had no case like this one, with such a species on this sort of substrate, so these values' errors may be larger. On the molecules by which we chose the PAW files, r²SCAN's shifts differed on average from those of all-electron PySCF, whose whole core relaxes, by 0.04 eV for N (1%; 8 molecules; 0.02 eV in the final-state part alone), 0.05 eV for C (1%; 10 molecules; 0.03 eV in the final-state part alone), 0.03 eV for O (2%; 8 molecules; 0.05 eV in the final-state part alone) and 0.18 eV for Si (7%; 6 molecules; 0.11 eV in the final-state part alone). In tests on a few insulators and semiconductors, a line moved by 0.03 eV on average and 0.16 at most with the holes twice as far apart, at the same coverage (21 holes, in PBEsol); by 0.03 eV on average and 0.10 at most with a thicker slab (9 holes, in PBEsol); by 0.01 eV on average and 0.08 at most with a finer k-mesh (15 holes, in PBEsol); by 0.03 eV on average and 0.13 at most with a cutoff of 600 eV and exact projectors (9 holes, in r²SCAN). Between our thin slabs of one compound, the distance of the substrate's own lines from each other varies by up to about 0.4 eV (0.7 in SrTiO₃). No shift of a surface species from a free molecule was checked against measurements, and such a one also has the error of the face's vacuum level. The lines are for this coverage, and include the field of the species in the other cells. In three PBEsol tests outside metals, a quarter of the coverage moved a line by 0.14 to 0.37 eV, or 14 to 27% of the species' change to the vacuum level. A line also depends on its structure: bonds 0.02 Å shorter moved one molecule's Hf 4f by 0.22 eV.", "substrate": {"about": "Its own lines are of a hole on one atom near the clean slab's middle, which is only 4 Å under its outermost atoms, moved by their initial-state shifts to the mean of that element's atoms there.", "binding_energy_eV": {"Si 2p3/2": {"r²SCAN": 108.64, "HSE06": 108.69, "PBEsol": 108.4}, "O 1s": {"r²SCAN": 537.97, "HSE06": 537.95, "PBEsol": 537.94}}, "electronic_permittivity_in_the_slab's_middle_in_r²SCAN": 2.2, "change_of_the_vacuum_level_from_the_clean_face's_in_r²SCAN_eV": -0.65}, "lines": [{"line": "N 1s", "atom": "N1", "which_is": "N in MeNHNH2 (which has no bond to the surface), bonded to H, N and C", "atoms_like_it_with_itself": 1, "bond_lengths_ang": {"H": [1.02], "N": [1.43], "C": [1.46]}, "hydrogen_bonds": ["accepted from O, 1.69 Å from the H", "donated to O, 2.05 Å from the H"], "height_over_the_clean_face's_outermost_heavy_atom_ang": 1.2, "binding_energy_eV": {"r²SCAN": 406.29, "HSE06": 406.33, "PBEsol": 406.36}, "shifts": [{"from": "free MeNHNH2's N bonded to H, N and C", "eV": {"r²SCAN": 0.58, "HSE06": 0.59, "PBEsol": 0.55}, "initial-state_part_in_r²SCAN_eV": 1.64, "final-state_part_in_r²SCAN_eV": -1.06}], "in_r²SCAN": {"bader_charge_without_and_with_the_hole_e": [-0.8, -0.89], "species'_gain_of_bader_electrons_with_the_hole": 0.14, "correction_for_the_hole's_images_already_included_eV": 2.2}}, {"line": "C 1s", "atom": "C2", "which_is": "C in MeNHNH2 (which has no bond to the surface), bonded to 3 H and N", "atoms_like_it_with_itself": 1, "bond_lengths_ang": {"H": [1.09, 1.09, 1.1], "N": [1.46]}, "height_over_the_clean_face's_outermost_heavy_atom_ang": 2.0, "binding_energy_eV": {"r²SCAN": 291.89, "HSE06": 291.92, "PBEsol": 291.86}, "shifts": [{"from": "free MeNHNH2's C bonded to 3 H and N", "eV": {"r²SCAN": 0.31, "HSE06": 0.31, "PBEsol": 0.27}, "initial-state_part_in_r²SCAN_eV": 1.05, "final-state_part_in_r²SCAN_eV": -0.74}], "in_r²SCAN": {"bader_charge_without_and_with_the_hole_e": [0.37, -0.77], "species'_gain_of_bader_electrons_with_the_hole": 0.08, "correction_for_the_hole's_images_already_included_eV": 2.27}}, {"line": "N 1s", "atom": "N3", "which_is": "N in MeNHNH2 (which has no bond to the surface), bonded to 2 H and N", "atoms_like_it_with_itself": 1, "bond_lengths_ang": {"H": [1.01, 1.02], "N": [1.43]}, "hydrogen_bonds": ["accepted from O, 1.73 Å from the H"], "height_over_the_clean_face's_outermost_heavy_atom_ang": 1.7, "binding_energy_eV": {"r²SCAN": 406.45, "HSE06": 406.49, "PBEsol": 406.46}, "shifts": [{"from": "free MeNHNH2's N bonded to 2 H and N", "eV": {"r²SCAN": 0.76, "HSE06": 0.77, "PBEsol": 0.74}, "initial-state_part_in_r²SCAN_eV": 1.71, "final-state_part_in_r²SCAN_eV": -0.95}], "in_r²SCAN": {"bader_charge_without_and_with_the_hole_e": [-0.8, -0.9], "species'_gain_of_bader_electrons_with_the_hole": 0.13, "correction_for_the_hole's_images_already_included_eV": 2.23}}], "agreement_of_the_functionals": {"shifts_whose_sign_they_agree_on": 3, "shifts_whose_sign_they_disagree_on": 0, "their_mean_span": "0.03 eV, or 6% of the shifts' mean size"}, "structure": {"about": "In Å, with z along the outward normal. The atoms with lines are numbered, and the rest of the species and the slab's nearest atoms follow.", "cell_ang": [[12.857, 0.0, 0.0], [-2.052, 12.692, 0.0], [0.0, 0.0, 22.0]], "atoms": ["N1 0.00 0.00 0.00", "C2 1.00 0.71 0.80", "N3 -0.31 -1.31 0.49", "H 0.58 0.94 1.78", "H 1.92 0.13 0.92", "H 1.24 1.65 0.30", "H 0.38 -0.15 -0.93", "H 0.55 -1.80 0.72", "H -0.86 -1.20 1.33", "H -1.34 0.85 -0.57", "H -1.24 -2.06 -0.76", "O 0.85 -0.44 -2.91", "O 2.02 -2.04 -1.16", "O -2.04 1.37 -1.08", "H 2.00 -3.01 -1.19", "O -1.93 -2.36 -1.42", "Si 2.19 -1.30 -2.61", "Si -0.37 -0.44 -4.00", "Si -1.63 1.96 -2.53", "O -1.34 0.79 -3.62", "O -0.33 2.94 -2.47", "O 3.43 -0.27 -2.51"]}, "run_times": ["the ground state of a slab in VASP, in PBEsol and then r²SCAN and then HSE06, with its answer to a field (121 atoms): 1,006 s on 16 vCPUs (Intel Xeon).", "a core hole of a slab in VASP, in PBEsol and then r²SCAN and then HSE06, 3 runs (121 atoms): 682 to 871 s each on 16 vCPUs (AMD EPYC, Intel Xeon)."]}